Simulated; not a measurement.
{"formula": "PdS", "space_group": "P4_2/m", "property": "point defect", "of": {"defect": "Se on S's site"}, "method": {"name": "r²SCAN supercell at one k-point, searched from several starting structures in PBEsol, corrected for its size, and set against HSE06's band edges", "program": "VASP 6.6.1, with our DFT code for the band edges and the permittivity, and pydefect 0.10.1 for the correction", "known_error": "This sort of defect wasn't checked systematically, but donors' levels deeper than 0.1 eV were 0.4 eV from measured ones on average, and anion vacancies' 0.6 eV; formation energies were 0.5 eV off for Schottky and Frenkel pairs, nearly all in halides, and a like calculation of neutral oxygen vacancies was 0.8 eV off."}, "notes": ["Charges from +2 to −2 were calculated, in a supercell of 64 atoms whose images lie 11.3 Å apart. There, at one mean-value k-point, away from Γ, VASP relaxed 13 defect structures with PBEsol, and then, with r²SCAN, the best at each charge that the defect held. A relaxation stops, often at its first step in the second functional, once it is predicted to gain under 4 meV more in the first or 8 meV in the second, and that gain is counted. One that runs out of steps may have up to 50 meV left. The size correction (after Kumagai and Oba) uses a static permittivity of 18 to 20 by axis, from our DFT code's perturbation theory with r²SCAN. That functional gives this crystal a direct gap of only 0.29 eV, so the permittivity is a rough one, from a coarse k-mesh that avoids the points of high symmetry.", "An electron that might trap itself beside it wasn't sought. Only the nearest neighbours are listed, so longer bonds may be left out."], "caution": "The crystal's structure or ground state is in some doubt; see the notes after the results.", "structure": {"cell": {"a": 6.474, "c": 6.636}, "sites": [["Pd", "2c", 0, 0.5, 0], ["Pd", "2e", 0, 0, 0.25], ["Pd", "4j", 0.4681, 0.2573, 0], ["S", "8k", 0.193, 0.3079, 0.2287]], "relaxed_in": "r²SCAN", "starting_structure": "a measured one from the Crystallography Open Database"}, "values": {"host_band_gap_eV": 0.85, "stable_charges": [0], "transition_levels": [], "formation_energy_with_fermi_level_at_valence_band_top_eV": {"0": 0.11}, "formation_energy_with_fermi_level_in_mid_gap_eV": 0.11, "growth_for_these_energies": {"favours_the_defect": "most", "chemical_potentials_from_elements_at_0_K_eV": {"Se": -0.71, "S": -0.85}, "in_equilibrium_with": ["solid Pd₃Se₂S from the Materials Project"]}}, "ground_state": {"method": "r²SCAN", "program": "our DFT code", "energy_above_hull_meV_per_atom": 0, "magnetic_order": "none"}, "notes_on_the_results": {"notes": ["Aligned by the mean electrostatic potential, HSE06's valence-band top lies 0.56 eV below r²SCAN's, and its conduction-band bottom 0.14 eV above r²SCAN's, whose gap is 0.15 eV with the supercell's settings. Unless it is said below, a deep level stays put while those edges move, so its depth changes by that edge's shift.", "The defect is neutral at every Fermi level, with no level in the gap.", "At a charge of 0, it has 4 Pd at 2.42 to 2.45 Å, where S had 4 Pd at 2.33 to 2.36 Å.", "The remaining notes are on the crystal's structure and ground state.", "In r²SCAN, a gap as narrow as this crystal's is often half the real one, or less."]}, "run_times": {"this_property": ["Our DFT code, r²SCAN single point (16 atoms, 36 k-points): 7 s on 4 vCPUs (Intel Xeon 6975P-C).", "Our DFT code, HSE06 single point with band energies (16 atoms, 54 k-points, bands at 4 k-points): 82 s on 16 vCPUs (AMD EPYC).", "Our DFT code, HSE06 single point (16 atoms, 54 k-points): 77 s on 16 vCPUs (Intel Xeon).", "Our DFT code, r²SCAN single point with band energies (16 atoms, 5×5×5 k-mesh, bands at 4 k-points): 16 s on 4 vCPUs (Intel Xeon Platinum 8488C).", "Our DFT code, r²SCAN DFPT permittivity and Born charges with their ground state (16 atoms, 32 k-points): 11 min on 4 vCPUs (Intel Xeon Platinum 8488C).", "Our DFT code, r²SCAN DFPT Γ-point phonons with their ground state (16 atoms, 32 k-points): 68 min on 4 vCPUs (Intel Xeon Platinum 8259CL).", "pydefect, finite-size charge corrections, 12 runs: 2 to 4 s each on 4 vCPUs, summing to 30 s.", "Its runs, timed or not, include those on the perfect crystal, and any on an element, but not those behind its hull of competing phases."]}}